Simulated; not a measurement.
{"formula": "Ti2CuAl3", "space_group": "R-3m", "property": "barrier to an atom's migration", "of": {"atom": "Al", "mechanism": "vacancy", "path": "the easiest"}, "method": {"name": "a search for hops in the learned potential PET-OMat, which gave no path to be calculated in r²SCAN", "program": "UPET 0.3.1 and ASE 3.30", "known_error": "For vacancies in eight pure metals in our tests, plain r²SCAN missed measured barriers by 0.12 eV on average."}, "notes": ["Within one search, any second potential only recalculates the energies, with no atom moved, and its figures aren't given here.", "The remaining notes are on the crystal's structure and ground state.", "r²SCAN can give a metal moments that are too large, or that the real one lacks, and can choose the wrong order."], "caution": "Some of these results are doubtful; see the notes after them.", "values": {"barrier_eV": null}, "structure": {"cell": {"a": 5.152, "c": 11.84}, "sites": [["Ti", "6c", 0, 0, 0.379], ["Cu", "3a", 0, 0, 0], ["Al", "9d", 0.5, 0, 0.5]], "relaxed_in": "r²SCAN", "starting_structure": "a guess, made by putting other elements into another crystal's structure, and relaxing or resizing it with learned potentials"}, "ground_state": {"method": "r²SCAN", "program": "dft", "energy_above_hull_meV_per_atom": 0, "magnetic_order": "ferromagnetic"}, "notes_on_the_results": {"notes": ["No barrier is given, since in the learned potential PET-OMat an atom of Cu leaves its own site and fills the vacancy, which is then no longer one of Al.", "The search ran in the learned potential PET-OMat, in a supercell of 48 atoms that repeats every 9.9 Å, with the crystal's lattice held. The vacancy and its saddles were then relaxed again in a cell of 288 atoms (16.9 Å), whose energies are given.", "The vacancy can rest in several forms. The lowest turned up only along one of the paths, and is on a single site (1 atom of Cu has moved 2.4 Å). Another, which is 0.25 eV higher, is on a single site.", "Energies are counted from the vacancy's lowest form. The lowest hops are one of 2.58 Å along a, with its saddle at 0.75 eV; one of 4.22 Å along ⟨1 −1 2⟩, at 3.06 eV; one of 5.57 Å, at 3.50 eV; one of 4.94 Å along ⟨−1 1 1⟩, at 4.61 eV. Of 6 candidate hops, 4 were followed to a saddle. The search dropped 2 of the 6 beforehand, for lying over about 5 eV halfway or for sliding to another resting place.", "As the potential relaxes them, without DFT, the hops that it followed to a saddle cross the crystal in the ab plane at 0.75 eV, which fails a check and may be far off. That figure doesn't count as a value. Every barrier, place, length and energy here, but the perfect crystal's, comes from structures that the learned potential relaxed and DFT didn't."]}, "run_times": {"this_property": ["The learned potential PET-OMat, relaxations and nudged elastic bands for a vacancy's hops, then single points of the smaller cell in MACE-MPA-0 (47 atoms, at least 4 paths, minima and saddles relaxed again with 287 atoms): 14 min on 16 vCPUs (AMD EPYC)."]}}